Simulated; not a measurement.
{"material": "MoIr₃ on 3C-SiC(110)", "family": "contacts to silicon carbide", "design": {"semiconductor": "3C-SiC", "face": "(110)", "contact": "MoIr3"}, "name": "MoIr₃ on 3C-SiC(110)", "semiconductor": "3C-SiC", "semiconductor_face": "(110)", "contact": "MoIr3", "contact_structure": "relaxed from COD 1523680", "contact_space_group": "P6_3/mmc", "spin": "none, so any magnetic order is left out", "terminating_element": null, "segregated_element": null, "method": "Periodic cells of alternating semiconductor and contact, each with two interfaces and its own orientation of the contact, which takes the strain. The learned potential PET-MAD chose each cell's endings and arrangement. Our DFT code then relaxed all but the semiconductor's middle in r²SCAN (PAW, 480 eV). A barrier joins r²SCAN's Fermi level to the bulk's HSE06 band edges through the electrostatic potential in that middle, with spin–orbit coupling in the valence edge. It and the interface energy are means of the cell's two interfaces. The interface energy is against the bulk semiconductor and the strained contact, whose strain energy is the learned potential's, at the chemical potentials given, which are in the middle of any range that is left free, and against the pure element for any added atoms. That with no reservoir has each cell at the potentials that favour it least, of those that the two crystals allow. A relaxation has settled once its forces are under 0.12 eV/Å and the next step promises under 0.03 eV, or once they are under 0.35 eV/Å and two steps have gained under 0.03 eV.", "check_against_measurements": {"summary": "This method failed its comparison with measurements on such contacts. Against 8 published barriers of cleanly laid or reacted contacts on bare 6H-SiC, it was 0.39 eV off (root mean square), and 0.18 eV too high on average. Seven more, on oxygen-covered 3C-SiC, were 0.71 eV too low. Over all 15, the difference between two contacts was 0.51 eV off, which is worse than the 0.41 eV of predicting none, and had the right sign in only 12 of 23 pairs that differ by 0.2 eV or more. Most compounds, and interface energies, are unchecked. The calculated gaps are 0.11 to 0.14 eV under the measured ones in Hara's thesis (Kyoto University). So these values are this method's, and aren't known to be a real contact's.", "properties": {}}, "notes": ["with one cell, the barrier is that of the arrangement found, and another search could give a different one", "every interface is clean and at 0 K; the search lets the outer 3 to 4 Å of each crystal mix, which for a reactive metal can take up most or all of the contact, as that may be only 11 Å thick", "the search is short and can miss the lowest arrangement, and the barriers have no image lowering or band bending", "the k-mesh is shifted to leave out the zone's centre, so states at a band's very edge aren't sampled; a negative barrier means that the Fermi level lies in the band, and its size is rough", "VASP supplied the band edges' small steps from the k-mesh to the true extrema, and the spin–orbit shift"], "electron_barrier_eV": 0.63, "hole_barrier_eV": 1.59, "hse06_band_gap_eV": 2.22, "interface_energy_J_per_m2": 2.11, "interface_energy_with_no_reservoir_J_per_m2": 2.32, "values_are": "means over the cells", "cells_without_a_result": 0, "barrier_standard_error_eV": 0.27, "barrier_standard_error_is": "from the 0.27 eV by which such a contact's cells usually scatter", "chemical_potentials_against_the_elements_eV": {"Si": -0.36, "C": -0.36, "Mo": -0.72, "Ir": -0.24}, "cells": [{"contact_face": "(20-21)", "contact_strains_percent": [3.7, -5.9], "area_angstrom2": 53.6, "formula": "C56Ir42Mo14Si60", "electron_barrier_eV": 0.63, "hole_barrier_eV": 1.59, "interface_energy_J_per_m2": 2.11, "rough_electron_barriers_at_the_semiconductors_upper_and_lower_faces_from_the_field_in_its_middle_eV": [0.57, 0.68], "k_mesh": [6, 4, 1], "largest_force_eV_per_angstrom": 0.188, "relaxation_settled": true, "thickest_mixed_layer_angstrom": 0.0, "contact_atoms": 56, "contact_atoms_over_3.6_angstrom_from_the_semiconductors": 40, "structure_from_the_learned_potential": {"lattice_angstrom": [[3.079, 4.354, 0.0], [-9.236, 4.354, 0.0], [0.489, -2.312, 38.174]], "species": ["Mo", "Ir", "Ir", "Ir", "Mo", "Ir", "Ir", "Ir", "Ir", "Ir", "Mo", "Ir", "Ir", "Mo", "Ir", "Ir", "Si", "Si", "C", "Si", "Si", "C", "Si", "Si", "Si", "C", "C", "C", "C", "Si", "C", "C", "Si", "Si", "Si", "C", "Si", "C", "Si", "Si", "C", "C", "C", "Si", "C", "Si", "Si", "C", "Si", "C", "Si", "C", "Si", "C", "Si", "C", "Si", "C", "Si", "C", "Si", "C", "Si", "C", "Si", "C", "Si", "C", "Si", "C", "Si", "C", "Si", "C", "Si", "C", "Si", "C", "Si", "C", "Si", "C", "Si", "C", "Si", "C", "Si", "C", "Si", "C", "Si", "C", "Si", "C", "Si", "C", "Si", "C", "Si", "C", "Si", "C", "Si", "C", "Si", "C", "Si", "C", "Si", "C", "Si", "C", "Si", "Si", "C", "Si", "C", "C", "C", "C", "Si", "Si", "C", "C", "Si", "Si", "Si", "C", "Si", "C", "Si", "Si", "Ir", "Ir", "Ir", "Mo", "Ir", "Mo", "Ir", "Ir", "Ir", "Ir", "Ir", "Mo", "Ir", "Ir", "Ir", "Mo", "Mo", "Ir", "Ir", "Ir", "Ir", "Ir", "Ir", "Mo", "Mo", "Ir", "Ir", "Ir", "Ir", "Ir", "Ir", "Mo", "Mo", "Ir", "Ir", "Ir", "Ir", "Ir", "Ir", "Mo"], "cartesian_positions_angstrom": [[-3.198, 5.034, -15.834], [-0.231, 0.727, -15.86], [1.278, 2.929, -15.78], [-4.821, 2.946, -15.776], [0.266, 5.472, -15.575], [-5.889, 5.559, -15.501], [-4.329, 7.733, -15.414], [-1.317, 3.286, -15.224], [-7.889, 5.511, -13.732], [-1.5, 5.57, -13.647], [-6.256, 7.575, -13.6], [-4.17, 5.751, -13.523], [-1.425, 1.125, -13.48], [-5.711, 3.846, -13.346], [-0.074, 3.397, -12.586], [-3.019, 3.514, -12.457], [-7.637, 6.413, -11.56], [-1.602, 6.52, -11.498], [-6.151, 7.545, -11.472], [-4.585, 6.585, -11.398], [-1.566, 2.063, -11.418], [-6.163, 3.297, -11.382], [-0.012, 4.316, -10.193], [-3.075, 4.363, -10.156], [-6.157, 8.667, -10.009], [-1.522, 5.436, -9.998], [-7.719, 5.416, -9.978], [-4.606, 5.439, -9.935], [-1.54, 1.035, -9.939], [-6.146, 4.386, -9.933], [-3.076, 3.271, -8.544], [-0.01, 3.263, -8.549], [-4.611, 2.179, -8.472], [1.528, 2.183, -8.468], [-1.548, 2.179, -8.46], [-6.157, 7.606, -8.451], [-4.605, 6.536, -8.419], [-6.15, 3.27, -8.423], [-0.003, 4.354, -6.97], [-3.077, 4.354, -6.963], [-1.536, 5.443, -6.94], [-7.701, 5.446, -6.925], [-1.542, 1.09, -6.928], [-0.002, -0.0, -6.923], [-4.614, 5.439, -6.904], [-6.156, 4.358, -6.902], [-4.615, 6.532, -5.376], [-6.156, 3.263, -5.376], [-1.537, 6.527, -5.392], [-3.078, 3.267, -5.407], [-7.699, 6.534, -5.388], [-6.157, 7.62, -5.385], [-1.542, 2.178, -5.391], [-0.002, 3.27, -5.409], [-6.157, 4.354, -3.848], [-4.618, 5.442, -3.848], [-3.079, 4.354, -3.848], [-1.539, 5.442, -3.848], [-9.236, 4.354, -3.848], [-7.696, 5.442, -3.848], [0.0, 4.354, -3.848], [-1.539, 1.088, -3.848], [-4.618, 6.531, -2.309], [-6.157, 3.265, -2.309], [-4.618, 2.177, -2.309], [-3.079, 3.265, -2.309], [-7.696, 6.531, -2.309], [-6.157, 7.619, -2.309], [-1.539, 2.177, -2.309], [0.0, 3.265, -2.309], [-6.157, 4.354, -0.77], [-4.618, 5.442, -0.77], [-3.079, 4.354, -0.77], [-1.539, 5.442, -0.77], [-6.157, 8.708, -0.77], [-7.696, 5.442, -0.77], [0.0, 4.354, -0.77], [-1.539, 1.088, -0.77], [-4.618, 6.531, 0.77], [-6.157, 3.265, 0.77], [-4.618, 2.177, 0.77], [-3.079, 3.265, 0.77], [-7.696, 6.531, 0.77], [-6.157, 7.619, 0.77], [-1.539, 2.177, 0.77], [0.0, 3.265, 0.77], [-6.157, 4.354, 2.309], [-4.618, 5.442, 2.309], [-3.079, 4.354, 2.309], [-1.539, 5.442, 2.309], [-9.236, 4.354, 2.309], [-7.696, 5.442, 2.309], [0.0, 4.354, 2.309], [-1.539, 1.088, 2.309], [-4.618, 6.531, 3.848], [-6.157, 3.265, 3.848], [-4.618, 2.177, 3.848], [-3.079, 3.265, 3.848], [-7.696, 6.531, 3.848], [-6.157, 7.619, 3.848], [-1.539, 2.177, 3.848], [0.0, 3.265, 3.848], [-6.161, 4.353, 5.417], [-4.621, 5.446, 5.395], [-3.079, 4.354, 5.372], [-1.543, 5.441, 5.366], [-9.233, 4.346, 5.424], [-7.694, 5.439, 5.39], [0.003, 4.354, 5.376], [-1.533, 1.081, 5.384], [-4.628, 2.188, 6.879], [-3.074, 3.244, 6.884], [-1.517, 2.17, 6.915], [1.541, 2.171, 6.923], [0.01, 3.268, 6.904], [-4.629, 6.529, 6.939], [-6.17, 3.263, 6.994], [-6.156, 7.616, 7.014], [-1.56, 5.41, 8.36], [-4.618, 5.38, 8.426], [-3.071, 4.31, 8.416], [0.015, 4.385, 8.424], [-7.694, 5.433, 8.448], [-1.519, 1.084, 8.459], [-6.18, 4.316, 8.632], [-0.0, -0.014, 8.651], [-1.524, 6.494, 9.836], [-3.056, 3.192, 9.861], [1.461, 2.252, 9.888], [-0.026, 3.343, 9.902], [-1.485, 2.19, 9.987], [-4.625, 6.277, 9.998], [-6.202, 3.384, 10.963], [-6.095, 7.705, 11.082], [-7.742, 5.47, 11.885], [-3.423, 3.091, 11.903], [-1.881, 5.328, 11.899], [0.277, 3.625, 11.99], [-1.222, 1.307, 12.14], [-4.565, 5.514, 12.166], [-4.688, 7.83, 13.725], [-1.673, 3.452, 13.848], [-0.135, 5.631, 13.886], [-6.317, 5.68, 14.008], [0.37, 1.722, 14.234], [1.931, 3.876, 14.232], [-4.261, 3.867, 14.307], [-2.766, 6.112, 14.208], [-0.031, 3.824, 16.024], [-4.648, 6.006, 16.055], [-1.589, 1.656, 16.004], [-6.222, 3.849, 16.017], [-2.605, 4.249, 16.334], [-7.218, 6.457, 16.386], [-4.16, 2.08, 16.359], [-8.768, 4.278, 16.317], [-3.015, 6.378, 18.152], [1.601, 4.207, 18.129], [-4.556, 4.215, 18.137], [0.06, 2.027, 18.118], [-5.588, 6.821, 18.47], [-0.965, 4.63, 18.484], [-7.128, 4.639, 18.48], [-2.51, 2.47, 18.446], [0.159, 0.209, 20.287], [-4.436, 2.404, 20.257], [-7.55, 6.734, 20.215], [-2.909, 4.599, 20.295], [0.687, 4.99, 20.612], [-3.926, 7.193, 20.571], [-0.871, 2.834, 20.528], [-5.485, 5.019, 20.589]]}, "structure_relaxed_in_r2scan": {"lattice_angstrom": [[3.079, 4.354, 0.0], [-9.236, 4.354, 0.0], [0.555, -2.333, 38.153]], "species": ["Mo", "Ir", "Ir", "Ir", "Mo", "Ir", "Ir", "Ir", "Ir", "Ir", "Mo", "Ir", "Ir", "Mo", "Ir", "Ir", "Si", "Si", "C", "Si", "Si", "C", "Si", "Si", "Si", "C", "C", "C", "C", "Si", "C", "C", "Si", "Si", "Si", "C", "Si", "C", "Si", "Si", "C", "C", "C", "Si", "C", "Si", "Si", "C", "Si", "C", "Si", "C", "Si", "C", "Si", "C", "Si", "C", "Si", "C", "Si", "C", "Si", "C", "Si", "C", "Si", "C", "Si", "C", "Si", "C", "Si", "C", "Si", "C", "Si", "C", "Si", "C", "Si", "C", "Si", "C", "Si", "C", "Si", "C", "Si", "C", "Si", "C", "Si", "C", "Si", "C", "Si", "C", "Si", "C", "Si", "C", "Si", "C", "Si", "C", "Si", "C", "Si", "C", "Si", "C", "Si", "Si", "C", "Si", "C", "C", "C", "C", "Si", "Si", "C", "C", "Si", "Si", "Si", "C", "Si", "C", "Si", "Si", "Ir", "Ir", "Ir", "Mo", "Ir", "Mo", "Ir", "Ir", "Ir", "Ir", "Ir", "Mo", "Ir", "Ir", "Ir", "Mo", "Mo", "Ir", "Ir", "Ir", "Ir", "Ir", "Ir", "Mo", "Mo", "Ir", "Ir", "Ir", "Ir", "Ir", "Ir", "Mo", "Mo", "Ir", "Ir", "Ir", "Ir", "Ir", "Ir", "Mo"], "cartesian_positions_angstrom": [[-3.192, 4.994, -15.788], [-0.285, 0.728, -15.856], [1.236, 2.939, -15.78], [-4.874, 2.935, -15.762], [0.186, 5.446, -15.596], [-5.931, 5.572, -15.511], [-4.38, 7.737, -15.399], [-1.352, 3.234, -15.119], [-7.923, 5.492, -13.719], [-1.501, 5.538, -13.62], [-6.278, 7.565, -13.565], [-4.208, 5.695, -13.538], [-1.473, 1.102, -13.494], [-5.809, 3.852, -13.326], [-0.083, 3.383, -12.579], [-2.994, 3.458, -12.528], [-7.639, 6.44, -11.536], [-1.605, 6.531, -11.506], [-6.149, 7.55, -11.452], [-4.583, 6.585, -11.428], [-1.543, 2.031, -11.43], [-6.146, 3.292, -11.365], [0.001, 4.312, -10.163], [-3.077, 4.36, -10.141], [-6.149, 8.672, -9.996], [-1.516, 5.432, -10.01], [-7.712, 5.422, -9.98], [-4.598, 5.442, -9.946], [-1.534, 1.042, -9.932], [-6.138, 4.394, -9.93], [-3.07, 3.265, -8.539], [-0.002, 3.26, -8.531], [-4.609, 2.175, -8.472], [1.534, 2.18, -8.462], [-1.54, 2.178, -8.45], [-6.153, 7.607, -8.447], [-4.6, 6.537, -8.429], [-6.146, 3.272, -8.423], [0.002, 4.354, -6.963], [-3.075, 4.354, -6.961], [-1.534, 5.44, -6.938], [-7.697, 5.444, -6.922], [-1.538, 1.089, -6.922], [0.002, -0.001, -6.92], [-4.61, 5.441, -6.908], [-6.151, 4.358, -6.902], [-4.613, 6.53, -5.378], [-6.154, 3.263, -5.376], [-1.536, 6.527, -5.393], [-3.076, 3.266, -5.405], [-7.697, 6.534, -5.387], [-6.155, 7.618, -5.383], [-1.54, 2.177, -5.388], [-0.0, 3.268, -5.405], [-6.157, 4.354, -3.848], [-4.618, 5.442, -3.848], [-3.079, 4.354, -3.848], [-1.539, 5.442, -3.848], [-9.236, 4.354, -3.848], [-7.696, 5.442, -3.848], [0.0, 4.354, -3.848], [-1.539, 1.088, -3.848], [-4.618, 6.531, -2.309], [-6.157, 3.265, -2.309], [-4.618, 2.177, -2.309], [-3.079, 3.265, -2.309], [-7.696, 6.531, -2.309], [-6.157, 7.619, -2.309], [-1.539, 2.177, -2.309], [0.0, 3.265, -2.309], [-6.157, 4.354, -0.77], [-4.618, 5.442, -0.77], [-3.079, 4.354, -0.77], [-1.539, 5.442, -0.77], [-6.157, 8.708, -0.77], [-7.696, 5.442, -0.77], [0.0, 4.354, -0.77], [-1.539, 1.088, -0.77], [-4.618, 6.531, 0.77], [-6.157, 3.265, 0.77], [-4.618, 2.177, 0.77], [-3.079, 3.265, 0.77], [-7.696, 6.531, 0.77], [-6.157, 7.619, 0.77], [-1.539, 2.177, 0.77], [0.0, 3.265, 0.77], [-6.157, 4.354, 2.309], [-4.618, 5.442, 2.309], [-3.079, 4.354, 2.309], [-1.539, 5.442, 2.309], [-9.236, 4.354, 2.309], [-7.696, 5.442, 2.309], [0.0, 4.354, 2.309], [-1.539, 1.088, 2.309], [-4.618, 6.531, 3.848], [-6.157, 3.265, 3.848], [-4.618, 2.177, 3.848], [-3.079, 3.265, 3.848], [-7.696, 6.531, 3.848], [-6.157, 7.619, 3.848], [-1.539, 2.177, 3.848], [0.0, 3.265, 3.848], [-6.162, 4.357, 5.416], [-4.621, 5.448, 5.394], [-3.08, 4.358, 5.369], [-1.544, 5.443, 5.369], [-9.238, 4.349, 5.418], [-7.698, 5.439, 5.389], [0.001, 4.354, 5.376], [-1.538, 1.083, 5.384], [-4.63, 2.191, 6.885], [-3.083, 3.255, 6.882], [-1.528, 2.176, 6.914], [1.535, 2.166, 6.924], [0.003, 3.268, 6.905], [-4.627, 6.537, 6.935], [-6.166, 3.27, 6.996], [-6.162, 7.613, 7.001], [-1.565, 5.42, 8.375], [-4.619, 5.417, 8.444], [-3.081, 4.33, 8.407], [0.005, 4.386, 8.423], [-7.698, 5.425, 8.457], [-1.532, 1.085, 8.452], [-6.168, 4.333, 8.63], [-0.018, -0.014, 8.621], [-1.521, 6.489, 9.858], [-3.073, 3.197, 9.828], [1.444, 2.237, 9.904], [-0.034, 3.324, 9.883], [-1.501, 2.201, 9.97], [-4.632, 6.364, 10.0], [-6.154, 3.406, 11.019], [-6.156, 7.722, 11.104], [-7.753, 5.452, 11.894], [-3.35, 3.12, 11.855], [-1.867, 5.297, 11.897], [0.255, 3.62, 11.975], [-1.229, 1.324, 12.137], [-4.561, 5.572, 12.146], [-4.687, 7.861, 13.736], [-1.641, 3.44, 13.864], [-0.133, 5.638, 13.878], [-6.294, 5.656, 13.986], [0.385, 1.718, 14.234], [1.93, 3.865, 14.187], [-4.241, 3.879, 14.274], [-2.761, 6.147, 14.149], [-0.003, 3.826, 16.01], [-4.612, 5.987, 16.043], [-1.584, 1.664, 16.008], [-6.198, 3.852, 16.005], [-2.588, 4.235, 16.335], [-7.193, 6.448, 16.349], [-4.16, 2.086, 16.323], [-8.759, 4.271, 16.285], [-2.987, 6.367, 18.154], [1.624, 4.205, 18.123], [-4.549, 4.209, 18.133], [0.086, 2.021, 18.086], [-5.564, 6.81, 18.447], [-0.954, 4.634, 18.459], [-7.123, 4.637, 18.457], [-2.5, 2.464, 18.417], [0.18, 0.2, 20.311], [-4.396, 2.374, 20.268], [-7.525, 6.729, 20.191], [-2.893, 4.592, 20.282], [0.709, 4.967, 20.602], [-3.893, 7.16, 20.537], [-0.855, 2.835, 20.456], [-5.474, 4.999, 20.584]]}}], "notes_on_the_results": {"notes": ["the search could add or remove atoms at the chemical potentials given, as if from a reservoir, and the interface energy includes what that gained; had the two crystals been their only source, with pure elements left over, the same cells would give 2.32 J/m², or less if those elements reacted in turn"]}, "run_times": ["structure search with the learned potential PET-MAD (172 atoms): 642 s on 16 vCPUs (Intel Xeon).", "r²SCAN relaxation in our DFT code (172 atoms): 658 s on 16 vCPUs (AMD EPYC).", "r²SCAN single point in our DFT code (172 atoms): 1,437 s on 16 vCPUs (Intel Xeon)."]}